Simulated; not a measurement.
{"formula": "Mg3Au2Ga3", "space_group": "Cmcm", "property": "optical response and colour of a metal", "method": {"name": "r²SCAN", "program": "dft", "known_error": "In our tests on 21 metals, its reflectance near 633 nm missed the measured one by 4 percentage points in the median, but by 19 to 28 in copper, TiN and AuAl₂, and in an earlier test by 38 in VN."}, "notes": ["The spectrum is that of independent particles, without local fields or spin–orbit coupling. The free electrons' damping isn't calculated, but taken as 0.1 eV. The transitions between bands are smeared by 0.1 eV, and their lifetimes, which would smooth peaks and dips, are left out.", "A reflectance is a flat surface's at normal incidence, and the colour is that of its mirror reflection in daylight. They and ε are means over polarisations. The film is free-standing and has that mean ε, and the sunlight is AM1.5G. The sphere is far smaller than the wavelength, and a value for a range is a mean over photon energy. The dip is the lowest clear local minimum from 390 to 750 nm, and its place is only rough.", "r²SCAN puts the filled d bands of Au too high, so any transitions from them begin too low, in a true metal by some tenths of an eV.", "The lowest plasmon is taken as the first energy at which ε₁ rises through zero with an ε₂ under 2, or under 5 if that zero is sharp. The strongest peak of energy loss can lie far higher. Over 8 eV ε₁ often grazes zero, so the plasmon can be many eV wide, and another zero could have counted. Its energy hasn't been tested against measurement."], "values": {"unscreened_plasma_energy_of_free_electrons_eV": 5.34, "least_unscreened_plasma_energy_over_polarisations_eV": 4.14, "polarisation_of_plasmon_and_onset": "along a", "lowest_plasmon_eV": 13.1, "interband_onset_eV": null, "reflectance_percent": {"450 nm": 64, "550 nm": 61, "633 nm": 67, "650 nm": 68}, "permittivity_at_633_nm": {"ε1": -11, "ε2": 19}, "dip_in_reflectance": {"wavelength_nm": 530, "reflectance_percent": 61}, "interband_ε2": {"0.5 eV": 130, "0.75 eV": 65, "1 eV": 42, "1.25 eV": 32, "1.5 eV": 28, "2 eV": 18, "3 eV": 14, "5 eV": 3.3}, "plasmonic_quality_−ε1/ε2_at_633_nm": 0.6, "colour_CIELAB": {"L*": 83, "a*": 4, "b*": -2, "C*": 4}, "sunlight_absorbed_by_an_opaque_piece_percent": 28, "daylight_through_a_10_nm_film_percent": 22, "width_of_hyperbolic_range_eV": 0.0, "absorption_of_a_small_sphere_in_water_um2_per_um3": {"400 to 700 nm": 13, "700 to 1350 nm": 3.4}, "mean_interband_ε2_from_800_to_2500_nm": 51}, "structure": {"cell": {"a": 4.231, "b": 9.784, "c": 14.47}, "sites": [["Mg", "4c", 0, 0.1573, 0.25], ["Mg", "8f", 0, 0.4271, 0.1193], ["Au", "8f", 0, 0.2863, 0.612], ["Ga", "4c", 0, 0.8779, 0.25], ["Ga", "8f", 0, 0.1195, 0.035]], "relaxed_in": "r²SCAN", "starting_structure": "a calculated one from the Alexandria database"}, "ground_state": {"method": "r²SCAN", "program": "dft", "energy_above_hull_meV_per_atom": 24, "magnetic_order": "none"}, "notes_on_the_results": {"notes": ["The free electrons' plasma energy is 5.34 eV (6.2 along a, 4.1 along b and 5.5 along c). The plasmon is given for light polarised along a, where the crystal conducts best. With the transitions between bands, the lowest plasmon lies at 13.10 eV, where that polarisation's ε₁ rises through zero and ε₂, with the free electrons' part, is 0.79.", "For light polarised along a, the ε₂ of the transitions between bands is already over 1 at 0.3 eV, the lowest energy that is looked at, so no onset is given. A clear window, in which it stays under 1 just above the plasmon, is looked for only where the plasmon lies under 5 eV.", "At 633 nm, depending on the polarisation, it reflects 65% along a, 64% along b and 71% along c, a contrast of 7 points.", "The absorption of a small sphere of it in water has no strong, clear peak between 0.5 and 5 eV, but rises to 139 μm² per μm³ by 5 eV. The sphere's plasmon needs ε₁ near −3.5 and a small ε₂."]}, "run_times": {"this_property": ["r²SCAN single point with independent-particle optics (16 atoms, 240 k-points, 120-point k-mesh for the optics, 197 bands, k·p interpolation between the k-points): 63 s on 16 vCPUs (AMD EPYC)."]}}